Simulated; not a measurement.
{"formula": "MnAuAl2", "space_group": "P4/mmm", "property": "magnetic ground state among collinear orders", "method": {"name": "r²SCAN", "program": "dft", "known_error": "On metals of V to Ni other than oxides and halides in our tests, it told rightly whether a magnet has a net moment or is an antiferromagnet in 82 of 96, made strong magnets' net moments 14% too large on average, and gave moments to 13 of 22 that have no magnetic order. Its competing phases and elements may have used any of our builds. Put on one zero, their energies agreed within 0.13 meV per atom in nine of ten, but about one magnetic run in fifty ended in another state."}, "notes": ["The moments are spins alone, and a site's is that within a sphere whose radius is about 0.4 of its atom's shortest bond.", "The values with spin–orbit coupling rest on a further run, with no atom moved and the spins started along c. All the others leave it out.", "Plain r²SCAN's moments in the antiferromagnetic metals that we tested were about right where the measured ones are large, but 1 to 2 μB too high where those are about 2 μB or less. Plain r²SCAN also gives moments, small or large, to many metals that have no magnetic order."], "caution": "Some of these results are doubtful; see the notes after them.", "values": {"magnetic_order": "antiferromagnetic", "kind_of_order_is_decided_in_this_method": true, "net_moment_μB_per_formula_unit": 0.0, "site_moments_μB": {"Mn": [3.09, -3.09], "Al": [0.08, -0.08]}, "with_spin_orbit": {"sizes_of_spin_moments_μB": {"Mn": 3.1}}, "without_it_on_the_same_k_points": {"sizes_of_spin_moments_μB": {"Mn": 3.1}}, "list_of_orders": [{"order": "parallel spins", "energy_meV_per_magnetic_atom": 0}, {"order": "the ground state's order (spins opposed in none of the Mn–Mn pairs at 2.92 Å and all at 7.00 Å)", "energy_meV_per_magnetic_atom": 0.6}, {"order": "spins opposed in 1/4 of the Mn–Mn pairs at 2.92 Å and all at 7.00 Å", "energy_meV_per_magnetic_atom": 62}, {"order": "spins opposed in 1/4 of the Mn–Mn pairs at 2.92 Å and none at 7.00 Å", "energy_meV_per_magnetic_atom": 78}, {"order": "spins opposed in all of the Mn–Mn pairs at 2.92 Å and all at 7.00 Å", "energy_meV_per_magnetic_atom": 197}]}, "structure": {"cell": {"a": 2.869, "c": 7.25}, "sites": [["Mn", "1a", 0, 0, 0], ["Au", "1b", 0, 0, 0.5], ["Al", "2h", 0.5, 0.5, 0.2344]], "relaxed_in": "r²SCAN", "starting_structure": "a calculated one from the Alexandria database"}, "ground_state": {"method": "r²SCAN", "program": "dft", "energy_above_hull_meV_per_atom": 118}, "notes_on_the_results": {"notes": ["By their coarse meshes of k-points, the list's energies can be several meV off.", "The crystal's relaxation moved far from the starting structure.", "Spins are parallel out to 6.42 Å, and opposed in all of the Mn–Mn pairs at 7.25 Å and in all at 7.80 Å. The spins form alternating (001) layers, 7.2 Å apart.", "This is the lowest state found from 13 collinear starts. The list's distances and energies, per Mn, are from rougher runs with fewer k-points, on the structure relaxed from parallel spins. With the two compared states relaxed and with the full k-points, this state lies 8.1 meV per Mn below parallel spins. The list leaves out further states, from +112 up."]}}